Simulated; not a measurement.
{"formula": "MgCd3O4", "space_group": "Cmmm", "property": "dielectric response", "method": {"name": "r²SCAN perturbation theory, at 0 K", "program": "dft", "known_error": "In our tests against measurements, in r²SCAN, electronic permittivities of main-group and closed-shell compounds were typically 4% too high (65 crystals), and static ones under 20 were 4% off (85, mostly measured at room temperature)."}, "notes": ["In our tests on crystals that have gaps under 1.5 eV and no Pb or Bi, the electronic permittivity was up to 40% off.", "The indices and the reflectance, at normal incidence, hold well below the gap and above the vibrations, and the polarisability is by Clausius and Mossotti's relation. A single permittivity is a mean over directions, and the single index and the reflectance follow from the mean electronic permittivity. The principal indices are listed lowest first, and the birefringence is their spread.", "Tensors have x along a and y in the plane of a and b, and a Born tensor is that of the atom at its site's listed position, with a row for each direction of the field. An element's sites are numbered in the structure's order.", "The listed frequencies are harmonic, at Γ and transverse, with each degenerate set given once. Stability away from Γ wasn't calculated.", "The remaining notes are on the crystal's structure and ground state.", "The gap of an oxide of Zn, Cd, In or tetravalent Sn in r²SCAN is often half the real one."], "caution": "Some of these results are doubtful; see the notes after them.", "structure": {"cell": {"a": 6.524, "b": 9.219, "c": 3.245}, "sites": [["Mg", "2a", 0, 0, 0], ["Cd", "2b", 0.5, 0, 0], ["Cd", "4f", 0.25, 0.25, 0.5], ["O", "4h", 0.2318, 0, 0.5], ["O", "4i", 0, 0.237, 0]], "relaxed_in": "r²SCAN", "starting_structure": "a guess, made by putting other elements into another crystal's structure, and relaxing or resizing it with learned potentials"}, "values": {"static_permittivity": 18.6, "electronic_permittivity": 4.96, "ionic_permittivity": 13.7, "refractive_index": 2.23, "principal_refractive_indices": [2.223, 2.225, 2.234], "birefringence": 0.011, "reflectance_below_the_gap": 0.145, "electronic_polarisability_Å3_per_formula_unit": 13.3, "static_permittivity_tensor": [[17.9, 0, 0], [0, 19.0, 0], [0, 0, 19.0]], "electronic_permittivity_tensor": [[4.99, 0, 0], [0, 4.94, 0], [0, 0, 4.95]], "born_charges_e": [{"site": "Mg", "mean": 2.28, "tensor": [[2.38, 0, 0], [0, 2.3, 0], [0, 0, 2.17]]}, {"site": "Cd1", "mean": 2.32, "tensor": [[2.21, 0, 0], [0, 2.32, 0], [0, 0, 2.42]]}, {"site": "Cd2", "mean": 2.39, "tensor": [[2.4, -0.13, 0], [-0.13, 2.37, 0], [0, 0, 2.4]]}, {"site": "O1", "mean": -2.31, "tensor": [[-2.24, 0, 0], [0, -2.43, 0], [0, 0, -2.27]]}, {"site": "O2", "mean": -2.37, "tensor": [[-2.45, 0, 0], [0, -2.24, 0], [0, 0, -2.42]]}], "infrared_active_frequencies_cm-1": [98, 108, 115, 135, 174, 187, 229, 240, 245, 300, 311, 375, 379, 446], "permittivity_that_each_adds": [0.01, 0.01, 0.59, 0.13, 0.15, 0.1, 3.96, 3.51, 3.51, 0.25, 0.03, 0.56, 0.61, 0.24], "other_optical_frequencies_cm-1": [124, 178, 191, 299, 300, 440, 514], "highest_polar_longitudinal_frequency_cm-1": 533}, "ground_state": {"method": "r²SCAN", "program": "dft", "energy_above_hull_meV_per_atom": 61, "magnetic_order": "none"}, "notes_on_the_results": {"notes": ["The k-mesh may be coarse for the vibrations. It wasn't refined further, since a small error in their forces would change the static permittivity by under 4%.", "The least direct gap is only 0.51 eV in r²SCAN, whose gaps are usually too narrow, so the electronic permittivity and the figures that grow with it may be too large. In our tests r²SCAN's ε∞ was 7% above measurement in GaAs, but 29% in Cu₂O, whose band edge has d states.", "Of the 13.7 that the ions add to the mean permittivity, 3.96 comes from the vibration at 229 cm⁻¹ (kinetic energy 71% O and 25% Mg), 3.51 from that at 245 cm⁻¹ (77% O and 21% Cd) and 3.51 from that at 240 cm⁻¹ (82% O and 13% Cd). The lowest vibration that adds 0.1 or more is at 115 cm⁻¹ (88% Cd), and adds 0.59. The polar vibrations' mean frequency, weighted by what each adds and taken over inverse squares, is 226 cm⁻¹.", "The lowest optical vibration's kinetic energy is 96% Cd, and the highest one's 100% O.", "The structure's symmetry forbids piezoelectricity.", "The remaining notes are on the crystal's structure and ground state.", "Learned potentials relaxed some other structures of this formula and put them higher, and DFT didn't calculate them, so one may still be lower."]}, "run_times": {"this_property": ["r²SCAN DFPT Γ-point phonons, permittivity and Born charges with their ground state (8 atoms, 384 k-points, further k-points of its own for the field's response): 45 s on 16 vCPUs (AMD EPYC)."]}}